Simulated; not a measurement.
{"formula": "LiMnP", "space_group": "P4/nmm", "property": "band gap", "method": {"name": "HSE06, without phonons or spin–orbit coupling", "program": "dft", "known_error": "In our tests on 44 magnetic insulators of 3d metals, HSE06 missed the measured gap, mostly an edge of absorption, by 0.7 eV on average, and was usually too wide."}, "notes": ["The remaining notes are on the crystal's structure and ground state.", "r²SCAN can choose the wrong magnetic order, or give one to a crystal that really has none."], "values": {"band_gap_eV": 1.43, "gap_type": "indirect", "valence_top_at": "Γ", "conduction_bottom_at": "M", "least_direct_gap_eV": 1.84, "least_direct_gap_at": "Z"}, "structure": {"origin_choice": 2, "cell": {"a": 3.899, "c": 6.225}, "sites": [["Li", "2c", 0.25, 0.25, 0.3583], ["Mn", "2a", 0.75, 0.25, 0], ["P", "2c", 0.25, 0.25, 0.7695]], "relaxed_in": "r²SCAN", "starting_structure": "a calculated one from the Materials Project"}, "ground_state": {"method": "r²SCAN", "program": "dft", "energy_above_hull_meV_per_atom": 8, "band_gap_eV": 0.65, "magnetic_order": "antiferromagnetic"}, "notes_on_the_results": {"notes": ["The remaining notes are on the crystal's structure and ground state.", "The crystal lies 8 meV per atom above another structure of this formula, one from the Materials Project in space group P4/nmm too but with its atoms arranged differently."]}, "run_times": {"this_property": ["HSE06 single point with band energies (6 atoms, 72 k-points, bands at 2 k-points, spin-polarised): 15 s on 16 vCPUs (AMD EPYC)."]}}